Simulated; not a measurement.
{"material": "amorphous Sb₁₀Si₆S₈₄", "family": "chalcogenide glasses", "design": {"Ge": 0, "As": 0, "Sb": 10, "Si": 6, "Ga": 0, "chalcogens": {"S": 100}}, "nominal_atomic_percent": {"Sb": 10, "Si": 6, "S": 84.0}, "method": "Two learned potentials were used, both NEPs fitted to r²SCAN-D3. The second is the first, fitted further with 1,739 structures of Sb with S, Se or Te. The first cooled 16 melts of about 400 atoms from 1400 K at 0.5 K/ps in LAMMPS. The second cooled 16 melts of about 400 atoms from 1400 K at 0.5 K/ps in LAMMPS. The melts were cooled under 0.1 GPa, which was then released. The density and the number density are the first potential's, at 300 K, over the 16 of its glasses that stayed amorphous. The neighbours are the second's, at 300 K, over the 16 of its own that stayed amorphous, and its density is given apart, as that hasn't been compared with measurements. The mean coordination counts an atom's neighbours, which lie within 1.18 times the sum of the covalent radii. The neighbours are counted in the same way. The rest are means over small cells of about 80 atoms, which the second potential quenched faster, at its own density. r²SCAN-D3 in the DFT code relaxed the atoms without spin, with the volume held, and HSE06 was run on the result. A gap lies between a cell's highest filled and lowest empty levels at Γ. The gap without tail states leaves about four orbitals per hundred atoms out of each band. The formation energy is from the elements' crystals, with no correction. The quench is many orders of magnitude faster than any real melt's, and the glass has no hydrogen or pores, so a deposited film may be denser or lighter. This composition may crystallise or unmix when it is really melted. The potentials' structures are approximate, which can leave the gaps a little too narrow, and the second's haven't been compared with measurements. No glass with Sb and without Ge was compared with measurements. In such selenides the first potential has given Sb four Se at 2.72 Å, where measured Ge–Ga–Sb–Se glasses have three at 2.58 Å, so its network, and with it the density, may be an artefact.", "check_against_measurements": {"summary": "This method's density was compared with 44 bulk chalcogenide glasses. It was 5% low on average and 12% low at worst, and a change between any two was off by 4.4% (root mean square). Between like glasses of one series it did no better than keeping the volume of an atom constant. The error follows the composition, for a reason that is unchecked. Ge–As–Se glasses with at most 25% Ge and at least 60% Se were 6 to 10% too light and GeS₂ 12%, while selenides with 33 to 40% Ge were within 2%, glasses with Ga within about 3%, and tellurides 0 to 5% too light. The number density is the same quantity over the known mean mass, so it has the same errors. No deposited film was compared, and nor was any gap, formation energy or coordination number.", "properties": {"density": {"bar": "met", "least_change_taken_as_resolved": "13%"}, "number density": {"bar": "met", "least_change_taken_as_resolved": "13%"}}}, "density_g_per_cm3": {"mean": 2.411, "standard_error": 0.003}, "atoms_per_nm3": {"mean": 35.595, "standard_error": 0.05}, "mean_coordination": {"mean": 2.227, "standard_error": 0.001}, "formation_energy_ev_per_atom": {"mean": -0.11, "standard_error": 0.006}, "r2scan_gap_ev": null, "r2scan_gap_without_tail_states_ev": {"mean": 2.279, "standard_error": 0.067}, "hse06_gap_ev": null, "hse06_gap_without_tail_states_ev": {"mean": 2.952, "standard_error": 0.081}, "each_glass_density_g_per_cm3": [2.409, 2.41, 2.403, 2.426, 2.421, 2.423, 2.395, 2.394, 2.429, 2.422, 2.402, 2.394, 2.413, 2.419, 2.429, 2.388], "neighbours": {"Sb": {"Si": {"number": 0.003, "distance_angstrom": 2.933}, "S": {"number": 3.05, "distance_angstrom": 2.493}}, "Si": {"Sb": {"number": 0.005, "distance_angstrom": 2.933}, "Si": {"number": 0.036, "distance_angstrom": 2.587}, "S": {"number": 4.0, "distance_angstrom": 2.129}}, "S": {"Sb": {"number": 0.363, "distance_angstrom": 2.493}, "Si": {"number": 0.286, "distance_angstrom": 2.129}, "S": {"number": 1.35, "distance_angstrom": 2.058}}}, "small_cells": {"asked": 6, "relaxed": 6, "with_hse06": 6, "whose_relaxation_ended_early": 0, "with_crystalline_order": 0}, "second_potentials_density_g_per_cm3": {"mean": 2.386, "standard_error": 0.004}, "notes_on_the_results": {"why_null": "Values of r2scan_gap_ev and hse06_gap_ev that aren't known to be sound are left out."}, "run_times": ["the first learned potential's quench at 0.5 K/ps in LAMMPS, 4 melts to a run, 4 runs (400 atoms): 4,806 to 5,926 s each on 4 vCPUs (AMD EPYC).", "the second learned potential's quench at 0.5 K/ps in LAMMPS, 16 melts to a run: 6,597 s on 16 vCPUs (AMD EPYC).", "the second learned potential's quench of small cells in LAMMPS, 6 cells to a run: 125 s on 8 vCPUs (Intel Xeon).", "r²SCAN-D3 relaxation of the atoms in the DFT code, 6 cells to a run: 277 s on 16 vCPUs (AMD EPYC).", "HSE06 single point, 6 cells to a run: 235 s on 16 vCPUs (Intel Xeon).", "r²SCAN-D3 single point, 6 cells to a run: 40 s on 16 vCPUs (Intel Xeon)."]}